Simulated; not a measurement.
{"material": "amorphous SiO₂/largely crystalline HfO₂ with an oxide layer of 75% Sc and 25% Ag", "family": "dipole layers between amorphous silica and largely crystalline hafnia", "design": {"dopant": "Sc", "codopant": "Ag", "share": 25}, "added_cations_1e14_per_cm2": {"Ag": 1.81, "Sc": 5.44}, "method": "Learned potentials made this structure. NEP89 quenched the two films, and PET-MAD relaxed them, and then, with every mass set to 25 u, melted the middle of the stack at 5000 K, held it at 3200 K for 4.5 ps, cooled it to 1400 K in 9 ps and then to 100 K, and relaxed it. r²SCAN at 500 eV (PAW, Γ point, dipole correction) then relaxed it for up to 12 steps, towards 0.12 eV/Å. Atoms tagged 0 stayed where the potentials put them, and those tagged 2 moved as one body. The undoped stacks' and crystalline oxides' values were calculated beforehand in the DFT code, with the same PAW files. A threshold shift is the vacuum step of a blank, which is the same stack with a layer of HfO₂, less this stack's.", "check_against_measurements": "This method missed its check: for six elements, differences between mean shifts were 0.32 V off, where 0.25 was allowed and predicting no change gives 0.44. That supports a large change's direction, and not its size. The other quantities are unchecked. No measured shift was compared for Ag. Measured with Sc alone, in other stacks: −0.05 V for a whole film of its oxide, with fixed charge taken out (Adachi et al., ECS Transactions 11(4), 157, 2007).", "limits": "There is no silicon channel, gate metal or fixed charge, and the layer was put at the interface by hand. The potentials have no explicit long-range electrostatics. PET-MAD's energies favour large dipoles more than r²SCAN's do, so it probably exaggerates differences between layers. The slab's free faces can set its gap. The melt's height is fixed by an assumed volume for each oxide, which the added thickness mostly repeats.", "note": "This is one small glass. Its step scatters from glass to glass by 0.6 to 1.2 V, depending on the layer, so only the mean of many is a prediction. A state's shares are as the DFT code divides it among the atoms, and another division would give other shares.", "zero_of_the_shifts": "The blank only adds HfO₂ to HfO₂, which should shift nothing, yet its vacuum step lies 0.26 ± 0.05 V from that of the stack with no layer, for an unknown cause. So the zero of these shifts is unsure by about that much, and those from the blank were mostly more negative than the measured ones.", "threshold_shift_of_all_cells_V": {"mean": -0.388, "standard_error": 0.074, "cells": 125, "mean_from_the_stack_with_no_layer": -0.122}, "r2SCAN": {"vacuum_step_hafnia_less_silica_eV": -0.749, "slab_gap_eV": 4.032, "highest_filled_state_shares": {"Si": 0.02, "O": 0.41, "Hf": 0.0, "Ag": 0.56, "Sc": 0.01}, "lowest_empty_state_shares": {"Si": 0.11, "O": 0.54, "Hf": 0.02, "Ag": 0.23, "Sc": 0.09}, "threshold_shift_V": -0.852, "largest_force_left_eV_per_angstrom": 0.362, "dopants": {"Ag": {"effective_coordination_number": 3.04, "oxygen_bond_angstrom": 2.231, "share_of_its_oxygens_on_Si": 1.0, "share_of_its_oxygens_on_Hf": 0.0}, "Sc": {"effective_coordination_number": 5.17, "oxygen_bond_angstrom": 2.103, "share_of_its_oxygens_on_Si": 0.44, "share_of_its_oxygens_on_Hf": 0.6}}, "Si_O_Si_bridges": 42, "oxygens_on_one_Si": 12, "O_O_bonds": 0}, "structure_from_the_learned_potentials": {"cell_angstrom": [10.5, 10.5, 28.0], "elements": "Si Si Si Si O Si O O O O O O O O Si O Si O O O O Si Si O Si O Si Si O Si O Si O O Si O O Si Si O Si O O O Si O Si O O O O O O O O Si O O O Si O O O O O O Si O O O Si O O O O Hf Hf Hf O O Hf O Hf O Hf O O Hf O O Hf Hf O O Hf Hf O O Hf Hf O O O O Hf O O Hf O Hf O O Hf O O O O O O O Hf O O O O Hf Hf O O O O O Hf Hf O O O O O O O O Hf Hf O Ag Sc O O O Sc Ag O Sc O O Sc O O Sc Sc O", "tags": "101101010100101010011001100100000010100100011100110111110010110101011110122222222111122111122121111111221112212121212212111211212211122212122222111111111111111111", "positions_angstrom": [[4.158, 0.213, 11.47], [0.029, 0.477, 6.032], [5.573, 3.714, 12.189], [2.183, 2.032, 9.85], [0.359, 4.674, 5.393], [10.05, 3.36, 10.515], [9.82, 3.483, 7.415], [4.994, 0.637, 12.765], [0.684, 6.24, 7.603], [8.382, 0.675, 11.994], [0.181, 1.954, 5.381], [3.672, 9.9, 7.684], [6.823, 9.032, 11.752], [10.15, 7.222, 5.404], [4.532, 3.847, 9.38], [7.643, 7.976, 5.482], [10.364, 5.951, 8.964], [6.54, 6.491, 7.28], [8.519, 3.264, 5.112], [4.862, 10.344, 10.027], [1.412, 8.307, 11.791], [5.299, 6.483, 8.292], [2.772, 0.63, 7.083], [4.052, 3.451, 12.727], [8.176, 9.793, 11.223], [7.267, 3.893, 7.334], [9.726, 9.904, 8.553], [3.291, 3.572, 14.152], [4.418, 3.445, 7.783], [9.18, 8.419, 5.908], [9.658, 9.838, 5.233], [4.358, 3.107, 6.213], [4.987, 6.878, 5.201], [2.139, 1.494, 8.311], [0.485, 4.087, 14.612], [1.559, 10.446, 6.241], [2.993, 8.458, 9.767], [0.732, 6.16, 5.973], [6.57, 6.749, 5.692], [5.331, 8.013, 8.862], [3.713, 6.039, 5.864], [9.44, 8.628, 7.528], [3.912, 6.239, 7.468], [5.478, 3.267, 10.589], [4.231, 9.205, 9.04], [9.506, 3.414, 14.584], [8.556, 4.02, 8.289], [9.779, 0.637, 7.477], [6.022, 5.183, 12.719], [0.424, 5.702, 14.559], [2.232, 6.563, 5.471], [0.647, 2.189, 10.283], [5.202, 5.359, 9.429], [9.416, 8.812, 11.657], [8.655, 3.173, 9.65], [0.202, 8.525, 10.762], [7.074, 5.351, 5.041], [8.817, 5.601, 8.612], [9.649, 3.495, 12.029], [9.993, 3.36, 5.804], [0.352, 4.673, 9.874], [2.879, 1.092, 10.99], [3.708, 4.437, 5.516], [0.461, 9.648, 9.572], [3.584, 1.677, 6.124], [1.718, 3.594, 13.616], [7.146, 3.866, 5.71], [3.009, 3.467, 9.853], [10.467, 7.166, 9.958], [8.419, 9.994, 9.573], [2.938, 8.001, 11.337], [5.812, 2.971, 5.479], [0.795, 0.176, 19.297], [0.829, 6.737, 22.906], [7.832, 6.736, 22.899], [4.332, 0.118, 21.428], [6.081, 2.782, 22.529], [7.831, 0.119, 21.43], [6.081, 4.253, 21.136], [9.584, 6.781, 20.943], [9.58, 2.782, 22.535], [2.533, 0.094, 17.319], [4.511, 9.609, 17.662], [6.029, 3.73, 15.628], [0.858, 9.293, 17.211], [6.082, 6.78, 20.943], [9.582, 4.253, 21.145], [4.436, 4.19, 16.983], [4.703, 7.473, 14.483], [4.311, 5.65, 19.284], [9.48, 6.878, 15.571], [7.832, 5.367, 21.426], [7.827, 3.93, 22.956], [0.934, 5.569, 19.349], [0.832, 5.369, 21.431], [7.993, 3.506, 16.031], [2.95, 3.168, 18.017], [9.207, 7.959, 17.344], [1.144, 4.252, 17.753], [2.4, 1.438, 18.83], [0.572, 2.617, 18.748], [3.774, 9.204, 12.112], [2.578, 1.533, 20.946], [2.58, 9.506, 21.145], [9.549, 1.234, 18.696], [0.877, 8.031, 15.669], [9.734, 0.041, 17.079], [0.829, 0.12, 21.432], [6.083, 1.53, 20.946], [5.961, 6.837, 18.695], [2.578, 6.784, 20.948], [3.146, 8.161, 16.987], [4.331, 5.368, 21.427], [5.626, 3.41, 18.327], [4.333, 6.734, 22.901], [9.917, 5.381, 17.236], [9.58, 9.504, 21.14], [4.332, 3.927, 22.954], [4.335, 0.545, 19.246], [6.082, 9.502, 21.139], [6.286, 1.664, 18.771], [5.82, 0.658, 17.16], [7.792, 6.024, 19.198], [0.831, 1.487, 22.906], [2.605, 5.662, 17.183], [9.69, 6.686, 18.788], [2.581, 2.781, 22.532], [1.058, 3.476, 15.987], [7.83, 9.178, 22.956], [0.828, 9.179, 22.957], [0.945, 8.004, 18.726], [5.447, 5.964, 16.93], [2.76, 6.98, 18.807], [2.58, 8.032, 22.533], [4.332, 9.176, 22.955], [0.831, 3.93, 22.959], [6.056, 10.063, 14.962], [7.831, 1.487, 22.905], [4.367, 8.243, 19.173], [4.33, 1.485, 22.9], [2.581, 4.254, 21.142], [9.581, 1.533, 20.949], [6.082, 8.03, 22.529], [9.58, 8.031, 22.529], [3.834, 2.462, 15.195], [6.06, 6.966, 11.431], [8.496, 2.238, 13.098], [7.705, 1.755, 15.075], [7.832, 0.368, 19.336], [3.696, 4.994, 14.915], [5.912, 5.805, 14.757], [1.933, 5.051, 11.7], [6.564, 2.714, 12.969], [2.817, 6.933, 15.424], [3.514, 6.59, 11.69], [8.232, 8.28, 14.922], [5.71, 1.573, 14.612], [8.183, 2.548, 17.855], [6.309, 8.532, 17.54], [7.62, 9.548, 16.255], [5.552, 9.055, 13.408], [7.91, 5.536, 15.369]]}, "structure_after_r2SCAN": {"cell_angstrom": [10.5, 10.5, 28.0], "elements": "Si Si Si Si O Si O O O O O O O O Si O Si O O O O Si Si O Si O Si Si O Si O Si O O Si O O Si Si O Si O O O Si O Si O O O O O O O O Si O O O Si O O O O O O Si O O O Si O O O O Hf Hf Hf O O Hf O Hf O Hf O O Hf O O Hf Hf O O Hf Hf O O Hf Hf O O O O Hf O O Hf O Hf O O Hf O O O O O O O Hf O O O O Hf Hf O O O O O Hf Hf O O O O O O O O Hf Hf O Ag Sc O O O Sc Ag O Sc O O Sc O O Sc Sc O", "tags": "101101010100101010011001100100000010100100011100110111110010110101011110122222222111122111122121111111221112212121212212111211212211122212122222111111111111111111", "positions_angstrom": [[4.264, 0.352, 11.451], [0.029, 0.477, 6.032], [5.757, 3.749, 11.946], [2.209, 2.058, 9.843], [0.359, 4.674, 5.393], [10.107, 3.363, 10.482], [9.82, 3.483, 7.415], [5.208, 0.816, 12.641], [0.684, 6.24, 7.603], [8.575, 0.636, 11.976], [0.181, 1.954, 5.381], [3.672, 9.9, 7.684], [6.794, 9.186, 11.518], [10.15, 7.222, 5.404], [4.551, 3.847, 9.342], [7.643, 7.976, 5.482], [10.381, 5.948, 8.961], [6.54, 6.491, 7.28], [8.519, 3.264, 5.112], [4.853, 10.385, 9.989], [1.326, 8.725, 11.836], [5.299, 6.483, 8.292], [2.772, 0.63, 7.083], [4.248, 3.547, 12.505], [8.209, 9.853, 11.12], [7.267, 3.893, 7.334], [9.726, 9.904, 8.553], [3.335, 3.796, 13.841], [4.418, 3.445, 7.783], [9.18, 8.419, 5.908], [9.658, 9.838, 5.233], [4.358, 3.107, 6.213], [4.987, 6.878, 5.201], [2.139, 1.494, 8.311], [0.533, 4.303, 13.994], [1.559, 10.446, 6.241], [3.088, 8.412, 9.971], [0.732, 6.16, 5.973], [6.57, 6.749, 5.692], [5.314, 8.027, 8.823], [3.713, 6.039, 5.864], [9.44, 8.628, 7.528], [3.912, 6.239, 7.468], [5.603, 3.187, 10.384], [4.216, 9.201, 9.075], [9.731, 3.404, 14.472], [8.556, 4.02, 8.289], [9.779, 0.637, 7.477], [6.163, 5.276, 12.297], [0.152, 5.842, 13.732], [2.232, 6.563, 5.471], [0.664, 2.163, 10.257], [5.136, 5.389, 9.451], [9.302, 8.687, 11.458], [8.682, 3.19, 9.664], [0.205, 8.538, 10.727], [7.074, 5.351, 5.041], [8.817, 5.601, 8.612], [9.789, 3.558, 12.01], [9.993, 3.36, 5.804], [0.4, 4.634, 9.78], [2.936, 1.171, 10.994], [3.708, 4.437, 5.516], [0.473, 9.619, 9.517], [3.584, 1.677, 6.124], [1.835, 3.774, 13.072], [7.146, 3.866, 5.71], [3.023, 3.502, 9.832], [10.675, 7.103, 10.011], [8.419, 10.11, 9.502], [2.855, 8.269, 11.6], [5.812, 2.971, 5.479], [0.972, 0.522, 18.784], [0.966, 7.096, 22.354], [7.969, 7.096, 22.346], [4.469, 0.477, 20.876], [6.218, 3.142, 21.976], [7.968, 0.479, 20.878], [6.218, 4.612, 20.584], [9.72, 7.141, 20.391], [9.717, 3.141, 21.983], [2.672, 0.456, 16.72], [4.705, 9.99, 16.93], [6.125, 3.944, 15.271], [1.139, 9.54, 16.488], [6.219, 7.14, 20.391], [9.719, 4.613, 20.592], [4.59, 4.582, 16.672], [4.999, 7.646, 14.159], [4.442, 5.999, 18.729], [9.531, 7.088, 14.939], [7.969, 5.727, 20.873], [7.964, 4.289, 22.404], [1.042, 5.908, 18.787], [0.969, 5.729, 20.879], [8.1, 3.729, 15.696], [3.088, 3.567, 17.647], [9.208, 8.196, 16.719], [1.311, 4.609, 17.198], [2.57, 1.737, 18.258], [0.679, 2.872, 17.935], [3.824, 9.428, 12.222], [2.715, 1.893, 20.394], [2.717, 9.865, 20.592], [9.721, 1.461, 18.148], [0.938, 8.173, 15.043], [9.909, 0.239, 16.529], [0.966, 0.479, 20.879], [6.22, 1.889, 20.393], [6.119, 7.222, 18.197], [2.714, 7.144, 20.395], [3.216, 8.577, 16.292], [4.468, 5.728, 20.875], [5.858, 3.84, 17.952], [4.47, 7.094, 22.349], [10.057, 5.704, 16.649], [9.717, 9.864, 20.587], [4.469, 4.287, 22.402], [4.469, 0.843, 18.717], [6.219, 9.862, 20.587], [6.414, 2.049, 18.304], [5.638, 1.39, 16.656], [7.947, 6.353, 18.672], [0.968, 1.847, 22.354], [2.804, 6.046, 16.679], [9.812, 7.006, 18.2], [2.718, 3.141, 21.979], [1.45, 4.165, 15.335], [7.967, 9.538, 22.404], [0.965, 9.539, 22.405], [1.054, 8.34, 18.048], [5.683, 6.303, 16.46], [2.902, 7.366, 18.242], [2.717, 8.392, 21.98], [4.469, 9.536, 22.403], [0.968, 4.289, 22.406], [5.843, 10.189, 15.026], [7.968, 1.846, 22.353], [4.468, 8.589, 18.491], [4.467, 1.845, 22.348], [2.718, 4.614, 20.59], [9.718, 1.892, 20.397], [6.218, 8.39, 21.976], [9.717, 8.39, 21.977], [3.824, 2.71, 14.921], [6.608, 7.08, 11.36], [8.628, 2.234, 13.041], [7.781, 1.84, 14.911], [7.954, 0.661, 18.759], [3.893, 5.224, 14.5], [6.075, 5.941, 14.35], [2.11, 5.323, 11.251], [6.783, 2.855, 12.778], [3.063, 7.162, 14.752], [3.09, 6.936, 12.424], [8.135, 8.513, 14.381], [5.7, 1.82, 14.54], [8.334, 2.889, 17.496], [6.567, 8.98, 17.235], [7.952, 9.716, 15.929], [5.808, 9.23, 13.347], [8.037, 5.68, 14.875]]}, "run_times": ["melt and quench of 2 cells with the learned potential PET-MAD, 64 runs (162 atoms): 1,986 to 4,595 s each on 4 vCPUs (AMD EPYC, Intel Xeon).", "r²SCAN relaxation, 125 runs (162 atoms): 136 to 668 s each on 16 vCPUs (AMD EPYC, Intel Xeon).", "HSE06 single point, 4 runs (162 atoms): 524 to 683 s each on 16 vCPUs (AMD EPYC)."]}